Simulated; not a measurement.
{"formula": "NaGdTe4", "space_group": "P4/nbm", "property": "orbital make-up of the electronic states", "method": {"name": "r²SCAN+rVV10, with Löwdin's projections of the states", "program": "our DFT code", "known_error": "In our tests on 61 crystals, our DFT code and VASP agreed within 0.05 eV on a centre and 1 point on a share nine times in ten, but another choice of orbitals often changes a share by 10 to 60% of itself, and typically moves a centre by 0.1 eV, or by 0.3 for an early metal's d and 0.7 for a metal's p."}, "notes": ["Our DFT code projects the states on free atoms' orbitals, made orthogonal by Löwdin's method, and our own script averages over energy, so counts and shares are approximate.", "A shell's centre is the mean energy of the middle 80% of its filled states, over all its element's atoms, and its marks are the means around their 10% and 90% points. Its count includes its share of the bonds, so a formally empty shell has one too.", "r²SCAN puts Gd's filled 4f states about 3 eV too high, and its empty ones too low.", "Energies are from the valence-band top, and states are counted down to −12 eV, or −17 for Gd 5d, Te 5s and Te 5p. A shell may have gaps between its marks, so its centre is a mean and needn't be a level. Weight in a distant band can pull a mark far out, and the centre too.", "The shares of the highest filled and the lowest empty state are means over any states that are degenerate with them. Those within 0.3 eV can differ, since a flatter band nearby can outweigh that state.", "The rest of the states lies in shells that aren't named, such as most elements' outer s, or in no orbital, as between the atoms. Most metals' empty p shells aren't projected on, so their neighbours' counts and shares take in part of that weight.", "The d shell of Gd is wide enough to take in part of the neighbours' states, so its weight in the filled states can be too high.", "These states are calculated without spin–orbit coupling, which would split Gd 4f and Te 5p.", "The remaining notes are on the crystal's structure and ground state.", "r²SCAN+rVV10 can choose the wrong magnetic order, or give one to a crystal that really has none."], "caution": "The crystal's structure or ground state is in some doubt; see the notes after the results.", "values": {"filled_shells": {"Gd 5d": {"electrons_per_atom": 2.0, "centre_eV": null, "lower_mark_eV": null, "upper_mark_eV": -1.3}, "Gd 4f": {"electrons_per_atom": 7.1, "centre_eV": -5.89, "lower_mark_eV": -5.9, "upper_mark_eV": -5.8}, "Te 5s": {"electrons_per_atom": 1.8, "centre_eV": -11.46, "lower_mark_eV": -12.9, "upper_mark_eV": -8.9}, "Te 5p": {"electrons_per_atom": 4.4, "centre_eV": -3.02, "lower_mark_eV": -5.3, "upper_mark_eV": -1.3}}, "shares_within_0.3_eV_of_the_valence_band_top_percent": {"Te 5p": 78, "Gd 5d": 13, "Gd 4f": 8, "the rest": 1}, "shares_within_0.3_eV_of_the_conduction_band_bottom_percent": {"Te 5p": 59, "Gd 5d": 19, "Gd 4f": 8, "Te 5s": 7, "the rest": 7}, "shares_of_the_highest_filled_state_percent": {"Te 5p": 74, "Gd 5d": 14, "Gd 4f": 11, "the rest": 1}, "shares_of_the_lowest_empty_state_percent": {"Te 5p": 53, "Gd 5d": 26, "Te 5s": 11, "Gd 4f": 3, "the rest": 7}}, "structure": {"origin_choice": 2, "cell": {"a": 6.806, "c": 7.957}, "sites": [["Na", "2a", 0.25, 0.25, 0], ["Gd", "2b", 0.25, 0.25, 0.5], ["Te", "8m", 0.1049, 0.8951, 0.2639]], "relaxed_in": "r²SCAN+rVV10", "starting_structure": "a calculated one, made by putting other elements into a structure from the Materials Project or the Crystallography Open Database and relaxing it with the learned potential PET-OMat"}, "ground_state": {"method": "r²SCAN+rVV10", "program": "our DFT code", "energy_above_hull_meV_per_atom": 17, "magnetic_order": "antiferromagnetic"}, "notes_on_the_results": {"notes": ["Part of Gd 5d lies far down, among the s bands, which pull its lower mark down to −10.2 eV, and can pull its centre too, which comes out at −3.42 eV, so neither is given as a value.", "The remaining notes are on the crystal's structure and ground state.", "In r²SCAN+rVV10, a gap as narrow as this crystal's is often half the real one, or less."]}, "run_times": {"this_property": ["Our DFT code, r²SCAN+rVV10 single point with density of states (24 atoms, 36 k-points, 252-point k-mesh for the density of states, spin-polarised): 5.1 min on 16 vCPUs (Intel Xeon)."]}}